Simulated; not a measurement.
{"formula": "PdSe2I6", "space_group": "P-1", "property": "orbital make-up of the electronic states", "method": {"name": "r²SCAN+rVV10, with Löwdin's projections of the states", "program": "our DFT code", "known_error": "In our tests on 61 crystals, our DFT code and VASP agreed within 0.05 eV on a centre and 1 point on a share nine times in ten, but another choice of orbitals often changes a share by 10 to 60% of itself, and typically moves a centre by 0.1 eV, or by 0.3 for an early metal's d and 0.7 for a metal's p."}, "notes": ["Our DFT code projects the states on free atoms' orbitals, made orthogonal by Löwdin's method, and our own script averages over energy, so counts and shares are approximate.", "A shell's centre is the mean energy of the middle 80% of its filled states, over all its element's atoms, and its marks are the means around their 10% and 90% points. Its count includes its share of the bonds, so a formally empty shell has one too.", "Energies are from the valence-band top, and states are counted down to −12 eV, or −17 for Se 4p and I 5p. A shell may have gaps between its marks, so its centre is a mean and needn't be a level. Weight in a distant band can pull a mark far out, and the centre too.", "The shares of the highest filled and the lowest empty state are means over any states that are degenerate with them. Those within 0.3 eV can differ, since a flatter band nearby can outweigh that state.", "The rest of the states lies in shells that aren't named, such as most elements' outer s, or in no orbital, as between the atoms. Most metals' empty p shells aren't projected on, so their neighbours' counts and shares take in part of that weight.", "These states are calculated without spin–orbit coupling, which would split I 5p and Se 4p."], "caution": "The crystal's structure or ground state is in some doubt; see the notes after the results.", "structure": {"cell": {"a": 4.565, "b": 7.626, "c": 10.337, "alpha": 112.52, "beta": 99.87, "gamma": 93.58}, "sites": [["Pd", "1a", 0, 0, 0], ["Se", "2i", 0.3001, 0.257, 0.2188], ["I", "2i", -0.0309, 0.4495, 0.7973], ["I", "2i", 0.1799, 0.249, 0.4491], ["I", "2i", 0.3422, 0.1542, 0.8801]], "relaxed_in": "r²SCAN+rVV10", "starting_structure": "a calculated one, made by putting other elements into a structure from the Materials Project or the Crystallography Open Database and relaxing it with the learned potential PET-OMat"}, "values": {"filled_shells": {"Pd 4d": {"electrons_per_atom": 9.1, "centre_eV": -2.43, "lower_mark_eV": -4.6, "upper_mark_eV": -0.8}, "Se 4p": {"electrons_per_atom": 4.0, "centre_eV": -3.75, "lower_mark_eV": null, "upper_mark_eV": -0.8}, "I 5p": {"electrons_per_atom": 5.1, "centre_eV": -2.1, "lower_mark_eV": -4.7, "upper_mark_eV": -0.6}}, "shares_within_0.3_eV_of_the_valence_band_top_percent": {"I 5p": 63, "Pd 4d": 19, "Se 4p": 15, "the rest": 4}, "shares_within_0.3_eV_of_the_conduction_band_bottom_percent": {"I 5p": 44, "Se 4p": 29, "Pd 4d": 20, "the rest": 7}, "shares_of_the_highest_filled_state_percent": {"I 5p": 64, "Se 4p": 21, "Pd 4d": 12, "the rest": 3}, "shares_of_the_lowest_empty_state_percent": {"I 5p": 52, "Se 4p": 39, "the rest": 10}}, "ground_state": {"method": "r²SCAN+rVV10", "program": "our DFT code", "energy_above_hull_meV_per_atom": 29, "magnetic_order": "none"}, "notes_on_the_results": {"notes": ["Part of Se 4p lies far down, among the s bands, which pull its lower mark down to −6.9 eV, so that isn't given as a value.", "The remaining notes are on the crystal's structure and ground state.", "The crystal's relaxation moved far from the starting structure.", "In our tests on compounds of Rh, Ir, Pd, Pt or Au with oxygen or a halogen, so narrow a gap in r²SCAN+rVV10 was typically 45 to 65% narrower than HSE06's, which may itself be too wide."]}, "run_times": {"this_property": ["Our DFT code, r²SCAN+rVV10 single point with density of states (9 atoms, 112 k-points, 624-point k-mesh for the density of states): 79 s on 16 vCPUs (Intel Xeon)."]}}